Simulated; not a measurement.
{"material": "AlN, stress-free", "series": ["Wurtzites, in a cell of 48 formula units, stress-free: the host changes"], "method": "Plane-wave PAW DFT in our DFT code, with static nuclei, in a neutral periodic cell of 48 formula units, Al48N48. Structures were searched with the learned potential PET-MAD, which also proposed the steps, and relaxed on r²SCAN+rVV10's forces at the k-point (¼, ¼, ¼). Values in r²SCAN, PBEsol and LDA are each relaxed again in that functional, on its own lattice, and HSE06's are single points on the r²SCAN+rVV10 structures. Energies, gaps and charges are taken on four k-points that include Γ, after a search for lower electronic states, which also tries spin in the main method, and in the others if the gap is narrow. A gap is between the last filled and the first empty level there, a defect's included. The smooth cutoff is centred at 570 eV, or 510 eV in HSE06. The cell's size and c/a are free, and it keeps its hexagonal or cubic shape. The RPA (with screening to 400 eV) and G₀W₀ are single points on r²SCAN's orbitals, with the r²SCAN+rVV10 structures folded back to their small cells (8×8×5 k-points for 4 atoms). Coordinations are Hoppe's effective ones, with their weighted bond lengths. The layered structure is the wurtzite's own cell, relaxed with each column's mean buckling held at zero, so it needn't be a minimum. Two cells' levels are lined up by the mean electrostatic potential at their N atoms. There is no vibrational, surface or interface energy.", "known_errors": ["The checks against measurements give mean differences, for r²SCAN+rVV10 unless another method is named. Our marks were set beforehand. A value's is in brackets, and changes between compositions or stresses have to be within 50% of their size, with 80% going the right way.", "The lattice constant a, against AlScN and GaScN films: 0.8% off on 13 values (mark 1%); the changes are 31% off; 9 of 9 go the right way. This met our marks.", "The ratio c/a, against AlScN, AlBN, GaScN and ZnMgO films: 0.9% off on 20 values (mark 1.5%); the changes are 33% off; 12 of 12 go the right way. This met our marks.", "The HSE06 gap, against AlScN, AlBN, AlYN and ZnMgO films: 12% off on 13 values (mark 10%); the changes are 39% off; 7 of 8 go the right way. This missed our marks.", "The dopant's share past which rock salt is lower than wurtzite, against where it first appears in films: 33% off on 4 values (mark 25%). This missed our marks. It's 49% against 35 to 40% in AlScN, 37% against 58% in ZnMgO, and 19% against 30% in AlCrN.", "Other dopants weren't checked, nor the effects of vacancies or strain.", "VASP's r²SCAN+rVV10 differs by 1% on 7 energies (of 339 meV per formula unit on average).", "In undoped crystals, on 33 energies (of 350 meV per formula unit on average), the differences from the RPA are 3% for r²SCAN+rVV10, 5% for r²SCAN, 9% for PBEsol, 6% for LDA and 4% for HSE06.", "A doped cell's stress-free phases are searched twice, the second time harder. So a lower form may remain.", "Another quasi-random arrangement of the dopants changed 36 energies between phases by 5% on average, and 27 meV per formula unit at most."], "energy_over_the_wurtzite_phase_meV_per_formula_unit": {"layered hexagonal (held flat)": {"r²SCAN+rVV10": 217.4, "r²SCAN": 227.4, "PBEsol": 184.7, "LDA": 181.2, "HSE06": 215.9, "RPA@r²SCAN": 237.4, "methods_agree_on_the_sign": "yes"}, "rock salt": {"r²SCAN+rVV10": 300.9, "r²SCAN": 342.2, "PBEsol": 208.7, "LDA": 194.0, "HSE06": 290.4, "RPA@r²SCAN": 313.4, "methods_agree_on_the_sign": "yes"}, "zinc blende": {"r²SCAN+rVV10": 47.9, "r²SCAN": 48.3, "PBEsol": 44.5, "LDA": 45.1, "HSE06": 52.3, "RPA@r²SCAN": 49.8, "methods_agree_on_the_sign": "yes"}}, "lowest_of_these": {"r²SCAN+rVV10": "wurtzite", "r²SCAN": "wurtzite", "PBEsol": "wurtzite", "LDA": "wurtzite", "HSE06": "wurtzite", "RPA@r²SCAN": "wurtzite"}, "phases": {"wurtzite": {"search": "PET-MAD relaxed 1 start, of which 1 kept this phase, and r²SCAN+rVV10 refined 1.", "r²SCAN+rVV10": {"a_A": 3.104, "c_A": 4.973, "c_over_a": 1.602, "mean_u": 0.3817, "least_and_most_buckling_of_a_column_A": [0.59, 0.59], "volume_per_cation_site_A3": 20.74, "by_element": {"Al": {"coordination": 4.0, "bond_A": 1.889, "bader_charge_e": 2.5}, "N": {"coordination": 4.0, "bond_A": 1.889, "bader_charge_e": -2.5}}}, "r²SCAN": {"a_A": 3.107, "c_A": 4.979}, "PBEsol": {"a_A": 3.113, "c_A": 4.983}, "LDA": {"a_A": 3.088, "c_A": 4.945}, "gap_eV": {"r²SCAN+rVV10": 4.89, "r²SCAN": 4.9, "PBEsol": 4.11, "LDA": 4.42, "HSE06": 5.63, "G₀W₀@r²SCAN": 6.42}}, "layered hexagonal (held flat)": {"r²SCAN+rVV10": {"a_A": 3.29, "c_A": 4.133, "c_over_a": 1.256, "mean_u": 0.5, "least_and_most_buckling_of_a_column_A": [0.0, 0.0], "volume_per_cation_site_A3": 19.37, "by_element": {"Al": {"coordination": 4.7, "bond_A": 1.945, "bader_charge_e": 2.53}, "N": {"coordination": 4.7, "bond_A": 1.945, "bader_charge_e": -2.53}}}, "r²SCAN": {"a_A": 3.293, "c_A": 4.139}, "PBEsol": {"a_A": 3.301, "c_A": 4.143}, "LDA": {"a_A": 3.276, "c_A": 4.103}, "gap_eV": {"r²SCAN+rVV10": 4.03, "r²SCAN": 4.05, "PBEsol": 3.33, "LDA": 3.62, "HSE06": 4.77}, "last_filled_and_first_empty_levels'_shifts_from_the_wurtzite_phase_eV": {"HSE06": [1.19, 0.33]}}, "rock salt": {"search": "PET-MAD relaxed 1 start, of which 1 kept this phase, and r²SCAN+rVV10 refined 1.", "r²SCAN+rVV10": {"a_A": 4.034, "volume_per_cation_site_A3": 16.41, "by_element": {"Al": {"coordination": 6.0, "bond_A": 2.017, "bader_charge_e": 2.55}, "N": {"coordination": 6.0, "bond_A": 2.017, "bader_charge_e": -2.55}}}, "r²SCAN": {"a_A": 4.039}, "PBEsol": {"a_A": 4.045}, "LDA": {"a_A": 4.011}, "gap_eV": {"r²SCAN+rVV10": 5.53, "r²SCAN": 5.52, "PBEsol": 4.53, "LDA": 4.69, "HSE06": 6.11}, "last_filled_and_first_empty_levels'_shifts_from_the_wurtzite_phase_eV": {"HSE06": [0.9, 1.38]}}, "zinc blende": {"search": "PET-MAD relaxed 1 start, of which 1 kept this phase, and r²SCAN+rVV10 refined 1.", "r²SCAN+rVV10": {"a_A": 4.365, "volume_per_cation_site_A3": 20.8, "by_element": {"Al": {"coordination": 4.0, "bond_A": 1.89, "bader_charge_e": 2.49}, "N": {"coordination": 4.0, "bond_A": 1.89, "bader_charge_e": -2.49}}}, "r²SCAN": {"a_A": 4.37}, "PBEsol": {"a_A": 4.377}, "LDA": {"a_A": 4.342}, "gap_eV": {"r²SCAN+rVV10": 3.9, "r²SCAN": 3.94, "PBEsol": 3.18, "LDA": 3.24, "HSE06": 4.54}, "last_filled_and_first_empty_levels'_shifts_from_the_wurtzite_phase_eV": {"HSE06": [-0.19, -1.27]}}}, "r²SCAN+rVV10_structure_of_the_wurtzite_phase": {"cell_A": [[9.311, 0.0, 0.0], [0.0, 10.752, 0.0], [0.0, 0.0, 9.946]], "fractional_positions": {"Al": "0.0000 0.0000 0.0000; 0.1667 0.2500 0.0000; 0.0000 0.1667 0.2500; 0.1667 0.4167 0.2500; 0.0000 0.0000 0.5000; 0.1667 0.2500 0.5000; 0.0000 0.1667 0.7500; 0.1667 0.4167 0.7500; 0.0000 0.5000 0.0000; 0.1667 0.7500 0.0000; 0.0000 0.6667 0.2500; 0.1667 0.9167 0.2500; 0.0000 0.5000 0.5000; 0.1667 0.7500 0.5000; 0.0000 0.6667 0.7500; 0.1667 0.9167 0.7500; 0.3333 0.0000 0.0000; 0.5000 0.2500 0.0000; 0.3333 0.1667 0.2500; 0.5000 0.4167 0.2500; 0.3333 0.0000 0.5000; 0.5000 0.2500 0.5000; 0.3333 0.1667 0.7500; 0.5000 0.4167 0.7500; 0.3333 0.5000 0.0000; 0.5000 0.7500 0.0000; 0.3333 0.6667 0.2500; 0.5000 0.9167 0.2500; 0.3333 0.5000 0.5000; 0.5000 0.7500 0.5000; 0.3333 0.6667 0.7500; 0.5000 0.9167 0.7500; 0.6667 0.0000 0.0000; 0.8333 0.2500 0.0000; 0.6667 0.1667 0.2500; 0.8333 0.4167 0.2500; 0.6667 0.0000 0.5000; 0.8333 0.2500 0.5000; 0.6667 0.1667 0.7500; 0.8333 0.4167 0.7500; 0.6667 0.5000 0.0000; 0.8333 0.7500 0.0000; 0.6667 0.6667 0.2500; 0.8333 0.9167 0.2500; 0.6667 0.5000 0.5000; 0.8333 0.7500 0.5000; 0.6667 0.6667 0.7500; 0.8333 0.9167 0.7500", "N": "0.0000 0.0000 0.1908; 0.1667 0.2500 0.1908; 0.0000 0.1667 0.4408; 0.1667 0.4167 0.4408; 0.0000 0.0000 0.6908; 0.1667 0.2500 0.6908; 0.0000 0.1667 0.9408; 0.1667 0.4167 0.9408; 0.0000 0.5000 0.1908; 0.1667 0.7500 0.1908; 0.0000 0.6667 0.4408; 0.1667 0.9167 0.4408; 0.0000 0.5000 0.6908; 0.1667 0.7500 0.6908; 0.0000 0.6667 0.9408; 0.1667 0.9167 0.9408; 0.3333 0.0000 0.1908; 0.5000 0.2500 0.1908; 0.3333 0.1667 0.4408; 0.5000 0.4167 0.4408; 0.3333 0.0000 0.6908; 0.5000 0.2500 0.6908; 0.3333 0.1667 0.9408; 0.5000 0.4167 0.9408; 0.3333 0.5000 0.1908; 0.5000 0.7500 0.1908; 0.3333 0.6667 0.4408; 0.5000 0.9167 0.4408; 0.3333 0.5000 0.6908; 0.5000 0.7500 0.6908; 0.3333 0.6667 0.9408; 0.5000 0.9167 0.9408; 0.6667 0.0000 0.1908; 0.8333 0.2500 0.1908; 0.6667 0.1667 0.4408; 0.8333 0.4167 0.4408; 0.6667 0.0000 0.6908; 0.8333 0.2500 0.6908; 0.6667 0.1667 0.9408; 0.8333 0.4167 0.9408; 0.6667 0.5000 0.1908; 0.8333 0.7500 0.1908; 0.6667 0.6667 0.4408; 0.8333 0.9167 0.4408; 0.6667 0.5000 0.6908; 0.8333 0.7500 0.6908; 0.6667 0.6667 0.9408; 0.8333 0.9167 0.9408"}}, "run_times": ["one phase's search with PET-MAD, and its r²SCAN+rVV10 relaxations in our DFT code, 3 runs (96 atoms): 49 to 62 s each on 4 vCPUs (AMD EPYC).", "one route's r²SCAN+rVV10 relaxations and elastic bands in our DFT code, with starts and steps from PET-MAD (96 atoms): 501 s on 4 vCPUs (AMD EPYC).", "r²SCAN+rVV10 single points in our DFT code, with a search for lower electronic states and Bader charges (96 atoms): 282 s on 8 vCPUs (AMD EPYC).", "the phases, bands and saddle relaxed again in r²SCAN, in our DFT code, with steps from PET-MAD (96 atoms): 298 s on 4 vCPUs (AMD EPYC).", "r²SCAN single points in our DFT code, with a search for lower electronic states (96 atoms): 53 s on 8 vCPUs (AMD EPYC).", "the phases, bands and saddle relaxed again in PBEsol, in our DFT code, with steps from PET-MAD (96 atoms): 259 s on 4 vCPUs (AMD EPYC).", "PBEsol single points in our DFT code, with a search for lower electronic states (96 atoms): 39 s on 8 vCPUs (AMD EPYC).", "the phases, bands and saddle relaxed again in LDA, in our DFT code, with steps from PET-MAD (96 atoms): 233 s on 4 vCPUs (AMD EPYC).", "LDA single points in our DFT code, with a search for lower electronic states (96 atoms): 30 s on 8 vCPUs (AMD EPYC).", "HSE06 single points in our DFT code, with a search for lower electronic states (96 atoms): 34 s on one H200.", "single point with r²SCAN, then the RPA, in our DFT code, 4 runs (2 to 4 atoms): 12 to 15 s each on one H200.", "single point with r²SCAN, then the RPA, in our DFT code (2 atoms): 13 s on one H100.", "single point with r²SCAN, then GW, in our DFT code (4 atoms): 15 s on one H200."]}